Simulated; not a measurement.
{"formula": "Cu2FeGeSe4", "space_group": "I-42m", "property": "surface energy and band edges", "of": {"face": "(1 1 2)", "terminations": ["Cu2FeGe, with 4 Se at 0.80 Å beneath it as cut", "4 Se, with Cu2FeGe at 0.80 Å beneath it as cut"]}, "method": {"name": "r²SCAN on a slab", "program": "dft"}, "notes": ["The cut breaks 3.7 Cu–Se (2.40 Å), 1.9 Fe–Se (2.45 Å) and 1.9 Ge–Se (2.42 Å) bonds per nm², for the two new faces together.", "The slab's two sides differ, so its energy and stress are their means, and any pair of numbers is in the order of the terminations.", "The slab is bare and stoichiometric. A learned potential (PET-OMat) chose its cut.", "The remaining notes are on the crystal's structure and ground state.", "r²SCAN can choose the wrong magnetic order, or give one to a crystal that really has none."], "caution": "Some of these results are doubtful; see the notes after them.", "values": {"mean_surface_energy_J_per_m2": null, "ionisation_energy_eV": null, "electron_affinity_eV": null}, "structure": {"cell": {"a": 5.611, "c": 11.005}, "sites": [["Cu", "4d", 0, 0.5, 0.25], ["Fe", "2a", 0, 0, 0], ["Ge", "2b", 0, 0, 0.5], ["Se", "8i", 0.2519, 0.2519, 0.128]], "relaxed_in": "r²SCAN", "starting_structure": "a calculated one from the Materials Project", "slab": {"atoms": 96, "thickness_A": 19.3, "surface_cell": {"a": 10.44, "b": 10.44, "gamma": 98.9}}}, "ground_state": {"method": "r²SCAN", "program": "dft", "energy_above_hull_meV_per_atom": 13, "magnetic_order": "antiferromagnetic"}, "notes_on_the_results": {"notes": ["Those differ slightly, which adds to the error of any difference between the runs, and can by itself fail a check.", "As cut, the slab has an electric field inside, from a polar cut or from charge that passes between its sides, and it wasn't relaxed. Another termination of this face needn't have one. Such a field tilts a slab's levels, and makes its energy depend on its thickness. So its figures are unreliable, and none is given as a value.", "The remaining notes are on the crystal's structure and ground state.", "Without a U, the gap in r²SCAN of a compound with moments on an open d shell can be several times too narrow."], "on_the_method": {"known_error": "None applies, since it gives no value."}}, "run_times": {"this_property": ["The learned potential PET-OMat, first guess at the structure, which DFT may not use (16 atoms): 15 s on 4 vCPUs (Intel Xeon).", "The learned potential PET-OMat, screening and relaxations of candidate slabs, 5 runs: from 49 s (at most 96 atoms, 1 face) to 6.3 min (at most 96 atoms, 12 faces) on 16 vCPUs, summing to 12 min.", "r²SCAN relaxation in a fixed cell, 10 runs (spin-polarised, cell with vacuum): from 42 s (32 atoms, 8 k-points, 4 steps) to 13 min (80 atoms, 18 k-points, 5 steps) on 16 vCPUs (AMD EPYC), summing to 58 min.", "r²SCAN single point, 23 runs (spin-polarised): from 33 s (32 atoms, 6 k-points, cell with vacuum) to 12 min (48 atoms, 80 k-points, cell with vacuum) on 16 vCPUs (AMD EPYC), summing to 91 min.", "r²SCAN single point, 3 runs (spin-polarised, cell with vacuum): from 11 min (80 atoms, 40 k-points) to 16 min (96 atoms, 36 k-points) on 32 vCPUs, summing to 41 min.", "r²SCAN single point with band energies, 3 runs (spin-polarised): from 16 s (16 atoms, 64 k-points, bands at 1 k-point) to 21 min (96 atoms, 15 k-points, bands at 22 k-points, cell with vacuum) on 16 vCPUs (AMD EPYC), summing to 25 min.", "r²SCAN single point with band energies (16 atoms, 25 k-points, bands at 1 k-point, spin-polarised): 24 s on 4 vCPUs (AMD EPYC).", "r²SCAN single point with band energies (80 atoms, 40 k-points, bands at 17 k-points, spin-polarised, cell with vacuum): 14 min on 32 vCPUs (AMD EPYC).", "HSE06 single point with band energies (16 atoms, 25 k-points, bands at 7 k-points, spin-polarised): 3.1 min on 16 vCPUs (AMD EPYC).", "HSE06 single point (32 atoms, 6 k-points, spin-polarised, cell with vacuum): 92 min on 16 vCPUs (AMD EPYC).", "HSE06 single point (48 atoms, 6 k-points, spin-polarised, cell with vacuum): 11 h on 32 vCPUs (AMD EPYC).", "HSE06 single point, with its SCF unconverged (48 atoms, 6 k-points, spin-polarised, cell with vacuum): 11 min on 32 vCPUs (AMD EPYC).", "HSE06 single point (32 atoms, 12 k-points, spin-polarised, cell with vacuum): 6.8 min on 16 vCPUs (AMD EPYC).", "HSE06 single point (64 atoms, 6 k-points, spin-polarised, cell with vacuum): 10 min on 32 vCPUs (Intel Xeon).", "Together these used 469 vCPU-hours.", "These runs were for 5 cuts of its faces together."]}}